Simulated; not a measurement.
{"formula": "MnInF5", "space_group": "C2/c", "property": "band gap", "method": {"name": "HSE06, without phonons or spin–orbit coupling", "program": "dft", "known_error": "We have no test on such magnets, and in our tests on 44 magnetic insulators of 3d metals HSE06 missed the measured gap by 0.7 eV on average."}, "notes": ["Excitations within a partly filled d shell can absorb light far below this gap.", "HSE06 with spin–orbit coupling isn't set up here for magnets.", "Spin–orbit coupling, which is left out, may change this gap.", "Coordinates of k are in the reciprocal axes of the conventional cell.", "The remaining notes are on the crystal's structure and ground state.", "r²SCAN+U can choose the wrong magnetic order, or give one to a crystal that really has none."], "values": {"band_gap_eV": 3.74, "gap_type": "direct", "valence_top_at": "Γ", "conduction_bottom_at": "Γ", "least_direct_gap_eV": 3.74, "band_gap_with_spin_orbit_eV": null, "sizes_of_the_largest_moments_within_atomic_spheres_μB": {"Mn": 4.18}}, "structure": {"cell": {"a": 8.978, "b": 6.526, "c": 7.869, "beta": 116.07}, "sites": [["Mn", "4e", 0, 0.472, 0.25], ["In", "4a", 0, 0, 0], ["F", "4e", 0, 0.1211, 0.25], ["F", "8f", 0.0262, 0.3068, 0.9563], ["F", "8f", 0.2498, 0.4532, 0.3602]], "relaxed_in": "r²SCAN+U (U = 1.7 eV on Mn)", "starting_structure": "a calculated one from the Alexandria database"}, "ground_state": {"method": "r²SCAN+U", "program": "dft", "energy_above_hull_meV_per_atom": 39, "band_gap_eV": 2.64, "magnetic_order": "antiferromagnetic"}, "notes_on_the_results": {"notes": ["The valence bands are as high at the zone-boundary point k = (0, 0, 0.5), to within 0.01 eV."]}, "run_times": {"this_property": ["HSE06 single point with band energies (14 atoms, 45 k-points, bands at 5 k-points, spin-polarised): 62 s on 16 vCPUs (AMD EPYC)."]}}